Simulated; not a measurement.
{"formula": "Cu3(SeO3)2I2", "space_group": "C2/m", "property": "magnetic ground state among collinear orders", "method": {"name": "r²SCAN+U+rVV10 (U = 3 eV on Cu)", "program": "dft", "known_error": "It can choose the wrong order, or give one to a crystal that really has none, and on three antiferromagnets of divalent Cu in our tests, r²SCAN with a U made the strongest coupling 1.3 to 1.9 times the measured one. Its competing phases and elements may have used any of our builds. Put on one zero, their energies agreed within 0.13 meV per atom in nine of ten, but about one magnetic run in fifty ended in another state."}, "notes": ["The moments are spins alone, and a site's is that within a sphere whose radius is about 0.4 of its atom's shortest bond.", "A label such as Cu1 counts that element's sites, in the structure's order.", "The values with spin–orbit coupling rest on a further run, with no atom moved and the spins started along c. All the others leave it out.", "In our tests on ten oxides and oxychlorides of divalent Cu, the gap in r²SCAN with a U missed measured ones by 0.4 eV on average, and was from 1.0 too narrow to 0.4 too wide.", "With spin–orbit coupling a gap in r²SCAN+U+rVV10 is usually too narrow, so it needn't be nearer the real one than the gap without."], "caution": "Some of these results are doubtful; see the notes after them.", "values": {"magnetic_order": "antiferromagnetic", "kind_of_order_is_decided_in_this_method": true, "net_moment_μB_per_formula_unit": 0.0, "site_moments_μB": {"Cu1": [0.63, -0.63], "Cu2": [0.62, -0.62], "I": [0.06, -0.06], "O1": [0.03, -0.03]}, "with_spin_orbit": {"sizes_of_spin_moments_μB": {"Cu": 0.62}}, "without_it_on_the_same_k_points": {"sizes_of_spin_moments_μB": {"Cu": 0.62}}, "list_of_orders": [{"order": "the ground state's order (spins opposed in none of the Cu2–Cu2 pairs at 3.28 Å, none of the Cu1–Cu2 pairs at 3.48 Å, all at 3.52 Å and none of the Cu2–Cu2 pairs at 6.37 Å)", "energy_meV_per_magnetic_atom": -72}, {"order": "spins opposed in none of the Cu2–Cu2 pairs at 3.28 Å, none of the Cu1–Cu2 pairs at 3.48 Å, all at 3.52 Å and all of the Cu2–Cu2 pairs at 6.37 Å", "energy_meV_per_magnetic_atom": -71}, {"order": "spins opposed in none of the Cu2–Cu2 pairs at 3.28 Å, all of the Cu1–Cu2 pairs at 3.48 Å, all at 3.52 Å and all of the Cu2–Cu2 pairs at 6.37 Å", "energy_meV_per_magnetic_atom": -70}, {"order": "spins opposed in all of the Cu2–Cu2 pairs at 3.28 Å, all of the Cu1–Cu2 pairs at 3.48 Å, half at 3.52 Å and none of the Cu2–Cu2 pairs at 6.37 Å", "energy_meV_per_magnetic_atom": -48}, {"order": "parallel spins", "energy_meV_per_magnetic_atom": 0}]}, "structure": {"cell": {"a": 9.005, "b": 6.214, "c": 8.879, "beta": 103.9}, "sites": [["Cu", "2a", 0, 0, 0], ["Cu", "4i", 0.3942, 0, 0.1285], ["Se", "4i", 0.1845, 0, 0.7823], ["I", "4i", 0.2704, 0, 0.3604], ["O", "4i", 0.3648, 0, 0.8893], ["O", "8j", 0.0988, 0.1911, 0.8817]], "relaxed_in": "r²SCAN+U+rVV10 (U = 3 eV on Cu)", "starting_structure": "a calculated one, made by putting other elements into a structure from the Materials Project or the Crystallography Open Database and relaxing it with the learned potential PET-OMat"}, "ground_state": {"method": "r²SCAN+U+rVV10", "program": "dft", "energy_above_hull_meV_per_atom": 38}, "notes_on_the_results": {"notes": ["By their coarse meshes of k-points, the list's energies can be several meV off.", "Spins are parallel out to 3.46 Å, and opposed in all of the Cu1–Cu2 pairs at 3.52 Å and in all of the Cu2–Cu2 pairs at 4.33 Å. The spins form alternating (010) layers, 3.1 Å apart.", "This is the lowest state found from 20 collinear starts. The list's distances and energies, per Cu, are from rougher runs with fewer k-points, on the structure relaxed from parallel spins. With the two compared states relaxed and with the full k-points, this state lies 74 meV per Cu below parallel spins. The list leaves out further states, from −69 up.", "The electrons with a U may settle in several states, and this is the lowest that a search found in this cell.", "The ground state's band edges weren't searched for again with spin–orbit coupling, so its gap with that may be too wide."]}}